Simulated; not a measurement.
{"material": "amorphous SiO₂/largely crystalline HfO₂ with an oxide layer of Be", "family": "dipole layers between amorphous silica and largely crystalline hafnia", "design": {"dopant": "Be", "codopant": null, "share": 50}, "added_cations_1e14_per_cm2": {"Be": 7.26}, "method": "Learned potentials made this structure. NEP89 quenched the two films, and PET-MAD relaxed them, and then, with every mass set to 25 u, melted the middle of the stack at 5000 K, held it at 3200 K for 4.5 ps, cooled it to 1400 K in 9 ps and then to 100 K, and relaxed it. r²SCAN at 500 eV (PAW, Γ point, dipole correction) then relaxed it for up to 12 steps, towards 0.12 eV/Å. Atoms tagged 0 stayed where the potentials put them, and those tagged 2 moved as one body. The undoped stacks' and crystalline oxides' values were calculated beforehand in the DFT code, with the same PAW files. A threshold shift is the vacuum step of a blank, which is the same stack with a layer of HfO₂, less this stack's.", "check_against_measurements": "This method missed its check: for six elements, differences between mean shifts were 0.32 V off, where 0.25 was allowed and predicting no change gives 0.44. That supports a large change's direction, and not its size. The other quantities are unchecked. No measured shift was compared for Be.", "limits": "There is no silicon channel, gate metal or fixed charge, and the layer was put at the interface by hand. The potentials have no explicit long-range electrostatics. PET-MAD's energies favour large dipoles more than r²SCAN's do, so it probably exaggerates differences between layers. The slab's free faces can set its gap. The melt's height is fixed by an assumed volume for each oxide, which the added thickness mostly repeats.", "note": "This is one small glass. Its step scatters from glass to glass by 0.6 to 1.2 V, depending on the layer, so only the mean of many is a prediction. A state's shares are as the DFT code divides it among the atoms, and another division would give other shares.", "zero_of_the_shifts": "The blank only adds HfO₂ to HfO₂, which should shift nothing, yet its vacuum step lies 0.26 ± 0.05 V from that of the stack with no layer, for an unknown cause. So the zero of these shifts is unsure by about that much, and those from the blank were mostly more negative than the measured ones.", "threshold_shift_of_all_cells_V": {"mean": 0.151, "standard_error": 0.078, "cells": 127, "mean_from_the_stack_with_no_layer": 0.411}, "r2SCAN": {"vacuum_step_hafnia_less_silica_eV": -2.153, "slab_gap_eV": 3.854, "highest_filled_state_shares": {"Si": 0.02, "O": 0.94, "Hf": 0.0, "Be": 0.03}, "lowest_empty_state_shares": {"Si": 0.0, "O": 0.4, "Hf": 0.6, "Be": 0.0}, "threshold_shift_V": 0.905, "largest_force_left_eV_per_angstrom": 0.117, "dopants": {"Be": {"effective_coordination_number": 2.92, "oxygen_bond_angstrom": 1.543, "share_of_its_oxygens_on_Si": 0.44, "share_of_its_oxygens_on_Hf": 0.44}}, "Si_O_Si_bridges": 43, "oxygens_on_one_Si": 10, "O_O_bonds": 0}, "structure_from_the_learned_potentials": {"cell_angstrom": [10.5, 10.5, 28.0], "elements": "Si O O O O O O Si O Si O O Si O Si Si O O O O O O O Si O Si Si Si O Si O O Si O Si O O O Si Si O O O O O O Si Si O O O O O O Si Si O O O O O Si Si O O O O Si O Si O Si Hf O O Hf O O Hf Hf Hf O O Hf O O Hf O O O O O O Hf Hf O O Hf O O O O O O O O Hf O O Hf O O Hf Hf O O Hf O O O O O O Hf O Hf O O O Hf O O O Hf Hf Hf Hf O O O O O Hf Hf Be O Be Be Be O O Be Be O O O O Be Be O", "tags": "1110101010101110100110010101011000111110100101100001110011010011010000012111122211122211212122121112111211122212212212112221211112122121212122221111111111111111", "positions_angstrom": [[9.054, 2.822, 13.026], [0.82, 10.308, 11.483], [1.293, 5.541, 13.831], [4.388, 4.452, 6.333], [1.862, 7.944, 12.272], [7.135, 4.186, 6.266], [2.872, 1.592, 12.19], [8.097, 5.47, 6.642], [7.141, 9.638, 10.506], [2.338, 1.19, 6.077], [6.574, 1.775, 9.959], [5.652, 2.505, 7.71], [5.43, 7.112, 9.875], [6.972, 6.568, 10.12], [9.223, 8.549, 13.624], [0.326, 8.301, 8.702], [5.119, 8.272, 10.952], [5.387, 7.601, 8.311], [7.51, 8.94, 7.244], [3.152, 9.888, 10.752], [10.237, 7.26, 13.658], [2.685, 3.723, 8.045], [7.8, 0.941, 7.835], [0.121, 1.171, 10.883], [9.202, 10.196, 5.689], [6.783, 2.967, 11.039], [0.176, 9.542, 6.02], [1.39, 7.16, 13.615], [9.549, 5.746, 5.941], [3.698, 0.875, 11.007], [8.889, 8.849, 12.091], [5.148, 8.707, 6.049], [6.307, 1.23, 8.482], [0.181, 9.492, 7.634], [1.83, 9.088, 11.122], [7.599, 2.474, 12.351], [9.449, 8.416, 9.588], [4.366, 5.957, 10.262], [7.356, 5.197, 9.352], [5.132, 10.328, 6.305], [9.383, 5.665, 15.64], [1.743, 5.409, 6.105], [5.978, 4.854, 8.547], [2.197, 7.766, 14.844], [0.517, 6.892, 7.912], [3.556, 1.817, 9.686], [4.24, 4.891, 11.496], [0.481, 6.482, 6.338], [0.49, 7.967, 5.552], [2.345, 2.781, 5.62], [3.814, 0.568, 5.76], [6.122, 9.307, 13.152], [1.531, 8.338, 9.732], [10.241, 2.152, 12.113], [2.765, 4.144, 6.475], [6.256, 7.944, 6.98], [7.801, 4.049, 10.369], [4.49, 5.663, 12.888], [8.501, 5.274, 8.217], [5.386, 3.694, 11.378], [6.557, 0.323, 5.642], [7.849, 10.387, 6.573], [5.9, 9.544, 11.56], [9.287, 0.477, 10.285], [1.267, 0.123, 5.448], [0.994, 2.096, 9.836], [5.297, 0.058, 7.931], [2.272, 2.344, 8.791], [1.971, 1.234, 7.661], [5.749, 4.013, 7.156], [7.004, 6.656, 6.362], [8.736, 9.467, 10.597], [10.073, 2.305, 22.117], [4.886, 0.519, 18.366], [7.321, 4.112, 18.872], [0.848, 5.715, 18.445], [9.928, 8.677, 17.272], [3.675, 4.054, 22.544], [2.232, 7.553, 21.022], [4.823, 5.802, 22.11], [3.306, 3.923, 16.997], [7.201, 7.607, 18.937], [4.658, 7.503, 18.154], [10.071, 5.804, 22.125], [6.073, 5.803, 20.525], [6.115, 0.552, 22.491], [0.832, 2.205, 18.463], [2.033, 4.013, 18.892], [8.923, 7.556, 22.552], [7.039, 5.915, 16.834], [8.926, 0.561, 22.552], [2.078, 0.581, 18.916], [8.924, 4.053, 22.547], [4.822, 9.3, 22.116], [0.827, 9.416, 18.424], [0.822, 9.298, 20.54], [4.656, 2.365, 16.746], [8.513, 4.475, 17.107], [10.056, 0.647, 18.349], [0.866, 4.056, 22.49], [10.221, 3.733, 17.799], [2.073, 2.284, 16.875], [8.493, 0.537, 16.255], [3.35, 9.301, 20.728], [7.048, 8.812, 16.708], [2.226, 9.41, 16.993], [3.206, 7.697, 16.53], [8.602, 2.306, 20.728], [0.866, 0.554, 22.49], [7.488, 7.555, 21.018], [8.964, 1.953, 14.45], [3.674, 7.552, 22.542], [10.073, 9.304, 22.127], [5.942, 5.955, 18.486], [8.601, 9.307, 20.741], [3.347, 5.803, 20.727], [6.004, 8.542, 14.947], [0.829, 2.304, 20.534], [4.794, 4.273, 18.311], [7.367, 0.553, 18.727], [0.821, 5.807, 20.538], [3.353, 2.302, 20.733], [6.116, 4.059, 22.49], [6.013, 2.336, 18.255], [3.675, 0.551, 22.546], [5.895, 9.25, 18.306], [3.569, 4.642, 15.135], [3.3, 0.766, 14.826], [2.321, 5.849, 17.041], [7.489, 0.556, 21.024], [9.443, 6.154, 18.114], [8.6, 5.806, 20.737], [6.114, 7.549, 22.486], [8.591, 7.416, 16.672], [7.486, 4.056, 21.018], [3.45, 0.625, 16.719], [4.821, 2.303, 22.123], [8.015, 7.955, 14.593], [6.075, 2.309, 20.54], [4.678, 9.38, 16.309], [0.865, 7.555, 22.5], [6.076, 9.299, 20.533], [2.237, 4.052, 21.017], [2.238, 0.552, 21.019], [9.343, 0.474, 14.968], [9.916, 9.814, 14.279], [2.3, 3.069, 12.257], [8.038, 1.874, 15.714], [2.749, 1.662, 13.791], [7.354, 2.832, 16.656], [5.171, 0.496, 11.526], [8.628, 0.434, 17.778], [2.298, 4.428, 14.211], [9.336, 4.335, 13.365], [2.794, 4.202, 11.43], [1.672, 7.556, 18.884], [4.803, 6.992, 15.212], [4.4, 5.719, 14.358], [10.014, 5.439, 14.171], [2.009, 3.026, 13.787]]}, "structure_after_r2SCAN": {"cell_angstrom": [10.5, 10.5, 28.0], "elements": "Si O O O O O O Si O Si O O Si O Si Si O O O O O O O Si O Si Si Si O Si O O Si O Si O O O Si Si O O O O O O Si Si O O O O O O Si Si O O O O O Si Si O O O O Si O Si O Si Hf O O Hf O O Hf Hf Hf O O Hf O O Hf O O O O O O Hf Hf O O Hf O O O O O O O O Hf O O Hf O O Hf Hf O O Hf O O O O O O Hf O Hf O O O Hf O O O Hf Hf Hf Hf O O O O O Hf Hf Be O Be Be Be O O Be Be O O O O Be Be O", "tags": "1110101010101110100110010101011000111110100101100001110011010011010000012111122211122211212122121112111211122212212212112221211112122121212122221111111111111111", "positions_angstrom": [[9.148, 2.965, 12.968], [0.879, 10.364, 11.49], [1.461, 5.679, 13.82], [4.388, 4.452, 6.333], [2.088, 8.077, 12.275], [7.135, 4.186, 6.266], [2.913, 1.67, 12.191], [8.097, 5.47, 6.642], [7.168, 9.68, 10.484], [2.338, 1.19, 6.077], [6.586, 1.793, 9.966], [5.652, 2.505, 7.71], [5.446, 7.146, 9.878], [6.982, 6.592, 10.116], [9.405, 8.695, 13.571], [0.326, 8.301, 8.702], [5.135, 8.324, 10.944], [5.387, 7.601, 8.311], [7.51, 8.94, 7.244], [3.175, 9.996, 10.622], [10.451, 7.444, 13.616], [2.685, 3.723, 8.045], [7.8, 0.941, 7.835], [0.157, 1.207, 10.876], [9.202, 10.196, 5.689], [6.819, 2.998, 11.034], [0.176, 9.542, 6.02], [1.594, 7.301, 13.613], [9.549, 5.746, 5.941], [3.734, 0.954, 10.996], [8.962, 8.933, 12.066], [5.148, 8.707, 6.049], [6.307, 1.23, 8.482], [0.181, 9.492, 7.634], [1.903, 9.164, 11.087], [7.676, 2.569, 12.35], [9.44, 8.428, 9.568], [4.392, 5.989, 10.272], [7.355, 5.22, 9.343], [5.132, 10.328, 6.305], [9.659, 5.836, 15.576], [1.743, 5.409, 6.105], [5.978, 4.854, 8.547], [2.398, 7.893, 14.86], [0.517, 6.892, 7.912], [3.582, 1.904, 9.689], [4.345, 4.971, 11.547], [0.481, 6.482, 6.338], [0.49, 7.967, 5.552], [2.345, 2.781, 5.62], [3.814, 0.568, 5.76], [6.244, 9.355, 13.124], [1.52, 8.364, 9.75], [10.303, 2.239, 12.065], [2.765, 4.144, 6.475], [6.256, 7.944, 6.98], [7.822, 4.077, 10.355], [4.734, 5.807, 12.869], [8.501, 5.274, 8.217], [5.424, 3.718, 11.399], [6.557, 0.323, 5.642], [7.849, 10.387, 6.573], [5.935, 9.585, 11.544], [9.334, 0.509, 10.269], [1.267, 0.123, 5.448], [1.01, 2.131, 9.826], [5.297, 0.058, 7.931], [2.272, 2.344, 8.791], [1.971, 1.234, 7.661], [5.749, 4.013, 7.156], [7.004, 6.656, 6.362], [8.763, 9.506, 10.562], [10.432, 2.565, 22.076], [5.244, 0.751, 18.302], [7.662, 4.37, 18.846], [1.179, 5.942, 18.409], [10.212, 8.923, 17.277], [4.034, 4.314, 22.503], [2.592, 7.812, 20.981], [5.183, 6.062, 22.069], [3.616, 4.131, 16.945], [7.55, 7.853, 18.893], [4.98, 7.745, 18.141], [10.43, 6.064, 22.085], [6.432, 6.063, 20.484], [6.474, 0.812, 22.45], [1.166, 2.447, 18.428], [2.382, 4.249, 18.858], [9.283, 7.815, 22.511], [7.367, 6.153, 16.812], [9.286, 0.821, 22.511], [2.428, 0.83, 18.878], [9.284, 4.313, 22.506], [5.181, 9.56, 22.075], [1.142, 9.664, 18.384], [1.182, 9.558, 20.499], [4.972, 2.592, 16.704], [8.848, 4.703, 17.069], [10.393, 0.902, 18.34], [1.225, 4.316, 22.449], [10.567, 3.983, 17.77], [2.388, 2.51, 16.836], [8.818, 0.76, 16.264], [3.71, 9.561, 20.687], [7.338, 9.031, 16.656], [2.504, 9.664, 16.936], [3.464, 7.92, 16.522], [8.962, 2.565, 20.687], [1.226, 0.814, 22.449], [7.848, 7.814, 20.978], [9.127, 2.122, 14.399], [4.034, 7.812, 22.502], [10.433, 9.564, 22.086], [6.264, 6.199, 18.452], [8.961, 9.566, 20.7], [3.706, 6.063, 20.686], [6.236, 8.649, 14.93], [1.189, 2.563, 20.494], [5.136, 4.516, 18.245], [7.722, 0.809, 18.721], [1.18, 6.067, 20.498], [3.713, 2.561, 20.693], [6.475, 4.319, 22.45], [6.335, 2.593, 18.211], [4.035, 0.81, 22.506], [6.219, 9.476, 18.27], [3.745, 4.762, 15.051], [3.547, 0.938, 14.796], [2.645, 6.06, 17.018], [7.848, 0.815, 20.983], [9.782, 6.385, 18.048], [8.96, 6.066, 20.696], [6.474, 7.809, 22.445], [8.891, 7.651, 16.637], [7.845, 4.316, 20.978], [3.767, 0.845, 16.676], [5.181, 2.562, 22.082], [8.234, 8.091, 14.567], [6.435, 2.569, 20.499], [4.955, 9.572, 16.256], [1.224, 7.815, 22.459], [6.435, 9.558, 20.492], [2.596, 4.312, 20.977], [2.598, 0.811, 20.978], [9.545, 0.659, 14.907], [10.071, 9.983, 14.209], [2.345, 3.147, 12.3], [8.32, 2.074, 15.718], [2.876, 1.777, 13.791], [7.67, 3.056, 16.651], [5.184, 0.526, 11.553], [8.969, 0.672, 17.777], [2.45, 4.529, 14.166], [9.482, 4.48, 13.276], [2.876, 4.34, 11.605], [2.021, 7.804, 18.822], [5.02, 7.108, 15.24], [4.591, 5.866, 14.334], [10.216, 5.556, 14.096], [2.078, 3.108, 13.837]]}, "run_times": ["melt and quench of 2 cells with the learned potential PET-MAD, 64 runs (160 atoms): 2,552 to 5,423 s each on 4 vCPUs (AMD EPYC, Intel Xeon).", "r²SCAN relaxation, 127 runs (160 atoms): 100 to 763 s each on 16 vCPUs (AMD EPYC, Intel Xeon).", "HSE06 single point, 4 runs (160 atoms): 381 to 795 s each on 16 vCPUs (AMD EPYC, Intel Xeon)."]}